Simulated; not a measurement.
{"formula": "CuSeO3", "space_group": "P-1", "property": "band gap and magnetic moments under pressure", "method": {"name": "r²SCAN, from cells of slightly less and more volume with the shape and atoms relaxed, at 0 K", "program": "dft", "known_error": "In our tests of r²SCAN on nine mostly stiff crystals without moments, the gap's dE/d ln V was on average 1.0 eV from the measured one and its dE/dP 7 meV per GPa, though a soft crystal's error per GPa can be many times that, and those tests say nothing of a magnet's slopes."}, "notes": ["The remaining notes are on the crystal's structure and ground state.", "r²SCAN can choose the wrong magnetic order, or give one to a crystal that really has none."], "caution": "Some of these results are doubtful; see the notes after them.", "values": {"gap_slope_with_pressure_meV_per_GPa": 29.9, "gap_slope_with_log_volume_eV": -0.49, "least_direct_gap_slope_with_log_volume_eV": -0.18, "log_moment_slope_with_log_volume": 0.02, "hydrostatic_bulk_modulus_GPa": 16.3}, "structure": {"cell": {"a": 4.719, "b": 8.833, "c": 10.644, "alpha": 66.4, "beta": 88.34, "gamma": 89.11}, "sites": [["Cu", "1a", 0, 0, 0], ["Cu", "1b", 0, 0, 0.5], ["Cu", "2i", 0.032, 0.6462, 0.3367], ["Cu", "2i", 0.4718, 0.9863, 0.2575], ["Se", "2i", 0.022, 0.7594, 0.8315], ["Se", "2i", 0.4203, 0.3032, 0.8774], ["Se", "2i", 0.4535, 0.2728, 0.4763], ["O", "2i", 0.0627, 0.1915, 0.3337], ["O", "2i", 0.1243, 0.0681, 0.1471], ["O", "2i", 0.2047, 0.3999, 0.4948], ["O", "2i", 0.2266, 0.7003, 0.1585], ["O", "2i", 0.2836, 0.4385, 0.7282], ["O", "2i", 0.2971, 0.081, 0.5749], ["O", "2i", 0.3142, 0.773, 0.3858], ["O", "2i", 0.311, 0.116, 0.877], ["O", "2i", 0.3708, 0.7973, 0.8312]], "relaxed_in": "r²SCAN", "starting_structure": "a measured one from the Crystallography Open Database"}, "ground_state": {"method": "r²SCAN", "program": "dft", "energy_above_hull_meV_per_atom": 0, "band_gap_eV": 1.0, "magnetic_order": "antiferromagnetic"}, "notes_on_the_results": {"notes": ["With 2% less and more volume (steps of 0.02 in ln V), and the shape and atoms relaxed, in the same magnetic order, the pressure changes by +0.36 and −0.29 GPa, which is a bulk modulus of 16.3 GPa. Each 1% of volume changes a by 0.01%, b by 1.03% and c by 0.29%, and the angles too.", "The r²SCAN gap changes by +12 meV when squeezed and by −7 meV when stretched, so dE/d ln V is −0.49 eV and dE/dP is 29.9 meV per GPa. The two sides differ, so that slope is rough.", "The least direct gap changes by +5 meV when squeezed and by −2 meV when stretched, so its dE/d ln V is −0.18 eV and its dE/dP is 11.3 meV per GPa. The two sides differ, so that slope is rough.", "The integral of the spin density's size, which is 0.20 μB per atom, changes by −0.05% when squeezed and by +0.04% when stretched, so d ln m/d ln V is 0.02.", "A slope of under 1 eV in the volume is within the method's error, so even its sign is unsure.", "The remaining notes are on the crystal's structure and ground state.", "Without a U, the gap in r²SCAN of a compound with moments on an open d shell can be several times too narrow."]}, "run_times": {"this_property": ["r²SCAN relaxation in a fixed cell, 9 runs (60 atoms, 48 k-points, spin-polarised): from 84 s (2 steps) to 4.0 min (7 steps) on 16 vCPUs (AMD EPYC), summing to 27 min.", "r²SCAN single point with band energies, 3 runs (60 atoms, 48 k-points, bands at 30 k-points, spin-polarised): 97 s to 2.1 min each on 16 vCPUs (AMD EPYC), summing to 5.4 min.", "Together these used 8.6 vCPU-hours."]}}